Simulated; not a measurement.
{"step": "N2O* → N2* + O*", "covered_by": "N(CH3)2*, 5 in the cell, or 4.5 a nm²", "face": "Mo(110)", "about": "Part of a network of reactions for the thermal atomic layer deposition of Mo on itself. The slab was cut from the crystal at rev-vdW-DF2's lattice (a = 3.149 Å), and is 6.7 Å thick, with its lowest 50% of atoms held. In rev-vdW-DF2's tests of this slab with Cl, CO and an adatom, a finer k-mesh than the energies' moved an energy of adsorption by up to 0.03 eV (1.5%), a wider cell (where the site was the same) by 0.02 eV (0.8%), and more held layers by 0.02 eV (0.9%), where the percentages are of those energies' mean size. ", "method": "Plane-wave PAW DFT in our DFT code. rev-vdW-DF2 made the structures and vibrations, from starts that learned potentials proposed, and r²SCAN+rVV10, optB88-vdW and RPBE are single points on those structures. optB88-vdW is close kin to rev-vdW-DF2, so their agreement shows little. RPBE has no dispersion, so it binds large fragments too weakly, to the slab and to each other. A star marks what is adsorbed. Energies are electronic, with no zero-point energy unless they say so. PET-MAD ran with D3 dispersion. The slab is Mo64, with its lowest 32 atoms held, in a cell of 1.12 nm² by 25 Å, with a dipole correction. Its k-mesh is 2×2 shifted for structures and 3×3 for energies, which are extrapolated from a Gaussian smearing of 0.2 eV. Each energy had a search for lower electronic states. rev-vdW-DF2's also tested for a magnet, and the other methods have spin only where it found one. In a bond or a structure the slab's atoms are marked (s) and the layer's (l), and z is from the slab's highest atom under the layer alone. Atoms count as bonded within 1.22 times the sum of their covalent radii plus 0.1 Å, and hollows of different stacking aren't told apart. Wavenumbers are with the slab held still, so by the reduced mass the stretch of a bond to one of its atoms is too low, by up to about half where that atom is much the lighter. The layer is held still too, so the stretch of a heavy atom's bond to one of its light atoms can be several times too low. The layer's copies are spectators, and whatever the equation names is added to them. Every structure has that same count, which stay whole on the slab but are arranged anew, and its energy is taken against the layer alone, as its own search arranged it, which needn't be the lowest way. What is added can squeeze the spectators into the rest of a small cell, which can cost more than on a wide face at this coverage. Only a metal atom that is added, bare or in a complex, may bond to spectators, and not if one of its ligands is their like. Any other bond to one counts as another species, and so as another step. Whether such a layer would form, or last at a process's temperature, isn't tested here. Each reactant and product is at its lowest found, in a cell of its own with the whole layer. But N2O* was sought by landing the free molecule, so a lower form may lie behind a barrier. A path may pass through such a form, and the values still count from the given one.", "the_layer_alone_in_rev-vdW-DF2": {"copies_by_their_bonds": {"N to 2 Mo": 3, "H to 1 Mo; N to 2 Mo": 2}}, "search": "The learned potential PET-MAD began 18 scans and 40 guesses with the bonds half made, tried tops in 80 further arrangements of the spectators, and refined the lowest. Another search began from a low pose of N2O* that DFT had relaxed, and DFT also tried pulling that apart. DFT tried only the lowest few paths, and a lower one may exist. Moves between sites, of the spectators too, are taken to be faster than the step.", "known_errors": ["Against 15 barriers of small molecules on Ru, Rh, Ir and NiAl, derived from measurements (three are those of functionals that match molecular beams, one of them RPBE), the mean absolute error was 0.41 eV (46% of the mean size) in rev-vdW-DF2, 0.50 (55%) in r²SCAN+rVV10, 0.35 (39%) in optB88-vdW and 0.16 (18%) in RPBE. On average rev-vdW-DF2 put the 7 from the gas 0.56 eV (77%) too low, the 5 splittings on the surface 0.29 eV (31%) too low and the 3 recombinations 0.28 eV (22%) too high. In rev-vdW-DF2, 29 differences between them of over 0.2 eV (0.87 on average) were 58% off, and 86% had the right sign. So rev-vdW-DF2 missed our pass mark (0.2 eV and 25%, with differences under 50% off and 85% right in sign). RPBE met it. Trends between faces are barely tested. No measured case had a halogen, a precursor or a large ligand, or was on Mo or a silicide.", "That check is of clean faces. Among spectators only two values were checked, water's binding among O on Ru and CO's barrier to burning among O on Rh (with 0.44 of a layer, against the measured 0.5), and the mean absolute error was 0.18 eV (20% of the mean size) in rev-vdW-DF2, 0.33 (37%) in r²SCAN+rVV10, 0.18 (21%) in optB88-vdW and 0.27 (30%) in RPBE. These are too few for a pass.", "A lower arrangement may exist. A fragment that is no step's reactant has seldom had such a start.", "Of 161 random states and tops on covered faces, a search twice as long from another seed found one lower by over 0.1 eV for 29 (18%), by 1.12 eV at most, and only a higher one for 25. It found one for 1 of the 2 that had none.", "In 14 random cases with no spin in the narrower cells, VASP's r²SCAN+rVV10 gave the saddles' heights over their two ends within 0.008 eV of this program's on average (1.0% of their mean size), and 0.04 eV at worst."], "outcome": "On the lowest proposed path DFT found no saddle, and its start relaxed straight to the products. The top is no stationary point: DFT relaxed it with its reacting coordinates held where PET-MAD's path was highest, and with springs on any other bond within the adsorbate that was about to part.", "top_above_the_reactants_eV": {"covered": {"rev-vdW-DF2": 0.27, "r²SCAN+rVV10": 0.25, "optB88-vdW": 0.28, "RPBE": 0.44, "range": "0.19 eV, 61% of their mean size (0.03 eV without RPBE)"}}, "top_above_the_free_molecule_eV": {"covered": {"rev-vdW-DF2": -2.0, "r²SCAN+rVV10": -2.33, "optB88-vdW": -1.97, "RPBE": -0.47, "range": "1.86 eV, 110% of their mean size (0.36 eV without RPBE)", "signs": "agree"}}, "top_above_the_products_eV": {"covered": {"rev-vdW-DF2": 3.68, "r²SCAN+rVV10": 3.92, "optB88-vdW": 3.7, "RPBE": 3.58, "range": "0.34 eV, 9% of their mean size (0.24 eV without RPBE)"}}, "reaction_energy_eV": {"covered": {"rev-vdW-DF2": -3.4, "r²SCAN+rVV10": -3.67, "optB88-vdW": -3.42, "RPBE": -3.14, "range": "0.53 eV, 16% of their mean size (0.27 eV without RPBE)", "signs": "agree"}}, "rates": {"about": "By transition-state theory, at kT/h over the highest in free energy of the top and the two sides, with no tunnelling, diffusion or count of equivalent paths. Where two fragments meet, a constant is per site, and is to be multiplied by both coverages. The adsorbate's atoms vibrate harmonically on a rigid slab, with imaginary modes and those under 50 cm⁻¹ raised to that, which understates the entropy of what is loosely bound. They leave out the layer's own vibrations and the entropy of its arrangements.", "°C": [200, 300, 400], "forward": {"rev-vdW-DF2_zero_point_change_to_the_top_eV": -0.02, "rev-vdW-DF2_prefactor_over_the_top_at_300_°C_per_s": "3.5e+12", "log10_rate_constant_per_s": {"rev-vdW-DF2": [9.8, 10.3, 10.6], "r²SCAN+rVV10": [10.1, 10.5, 10.8], "optB88-vdW": [9.7, 10.2, 10.6], "RPBE": [8.0, 8.8, 9.4], "range": [2.1, 1.7, 1.4], "range_without_RPBE": [0.4, 0.3, 0.2]}}, "backward": {"rev-vdW-DF2_zero_point_change_to_the_top_eV": 0.02, "rev-vdW-DF2_prefactor_over_the_top_at_300_°C_per_s": "3.4e+12", "log10_rate_constant_per_s": {"rev-vdW-DF2": [-26.8, -20.0, -15.2], "r²SCAN+rVV10": [-29.4, -22.1, -17.0], "optB88-vdW": [-27.1, -20.2, -15.4], "RPBE": [-25.8, -19.1, -14.4], "range": [3.6, 3.0, 2.6], "range_without_RPBE": [2.6, 2.1, 1.8]}}, "from_the_gas": {"about": "Of an ideal gas that is trapped at every collision, and then either leaves or takes this step, on 15 sites a nm². It assumes a free way to where the path begins, which may be a ready hole in the layer, so the real chance may be orders of magnitude lower.", "collisions_per_site_and_s_at_10_Pa": [12000.0, 11000.0, 10000.0], "log10_chance_per_collision_if_the_way_in_is_free": {"rev-vdW-DF2": [0.0, 0.0, 0.0], "r²SCAN+rVV10": [0.0, 0.0, 0.0], "optB88-vdW": [0.0, 0.0, 0.0], "RPBE": [-0.1, -0.5, -1.0], "range": [0.1, 0.5, 1.0], "range_without_RPBE": [0.0, 0.0, 0.0]}}}, "in_rev-vdW-DF2": {"apart": {"N2O*": "N to 3 Mo (×2)", "N2*": "N to 3 Mo (×2)", "O*": "O to 3 Mo"}, "along_the_path": {"top": {"eV_against_the_top_on_the_structures_mesh": 0.0, "parting_N2–O3_Å": 1.38, "bonded": "N to 2 Mo (×2); O to 2 Mo"}, "after": {"eV_against_the_top_on_the_structures_mesh": -3.09, "parting_N2–O3_Å": 2.8, "bonded": "N to 2 Mo; N to 3 Mo; O to 3 Mo"}}, "at_the_top": {"bonds_to_the_slab_Å": {"N1–Mo(s)": [2.1, 2.13], "N2–Mo(s)": [2.09, 2.13], "O3–Mo(s)": [2.13, 2.21]}, "own_bonds_Å": {"N1–N2": 1.37, "N2–O3": 1.38}, "bader_charge_e": -1.68, "bader_charges_e": {"N1": -0.69, "N2": -0.29, "O3": -0.7}, "work_function_eV": {"the_layer_alone": 3.07, "with_it": 3.35}, "wavenumbers_cm-1": "210 237 343 397 422 454 696 877 981", "to_the_nearest_spectators_Å": ["N1–H(l) 2.24", "N2–H(l) 2.42", "O3–N(l) 2.81"], "structure_Å": "N1 0.00 0.00 1.38; N2 0.42 -1.29 1.17; O3 1.76 -1.40 1.47; Mo(s) -1.42 0.11 -0.16; Mo(s) 1.40 -0.02 -0.22; Mo(s) -0.35 -2.49 -0.35; Mo(s) 2.46 -2.59 -0.15; H(l) 1.85 0.88 2.27; H(l) -1.16 -2.94 1.96; N(l) 3.25 -3.77 1.58"}}, "notes": ["On the clean face's lowest proposed path DFT found no saddle, as it only falls towards the products, so there is no top to compare."], "doubts": ["The barrier to getting through the layer from the gas has no estimate here, and may be what limits this step.", "Some of these results are doubtful; see the notes after them."], "notes_on_the_results": {"doubts": ["In rev-vdW-DF2 2 of 6 starts of N2O* didn't stay as they were. The lowest of those became NO* + N*, 1.61 eV below the given state, which may be short-lived.", "On PET-MAD 12 of 56 starts of N2O* broke up, so it may split where it reaches the slab, as most of those starts put it in a ready hole in the layer. Its state is only the lowest that stayed whole.", "Another path has a saddle in rev-vdW-DF2, at +0.18 eV from this top."]}, "run_times": ["a search for a fragment's layers with the learned potential PET-MAD (136 atoms): 2,316 s on 16 vCPUs (AMD EPYC).", "anneals by molecular dynamics, and relaxations with a learned potential, and not DFT (109 atoms): 113 s on one shared H100.", "relaxations with a learned potential, and not DFT (109 atoms): 2 s on one shared H100.", "rev-vdW-DF2 relaxation of a slab in our DFT code, 5 runs (109 atoms): 74 to 414 s each on 16 vCPUs (AMD EPYC, Intel Xeon).", "rev-vdW-DF2 single point on a slab in our DFT code, with a search for lower electronic states, 3 runs (109 to 112 atoms): 50 to 534 s each on 16 vCPUs (AMD EPYC).", "a search for a fragment's poses with the learned potential PET-MAD (67 atoms): 565 s on 16 vCPUs (AMD EPYC).", "a search for a step's saddles with the learned potential PET-MAD, 3 runs (67 to 112 atoms): 961 to 3,862 s each on 16 vCPUs (AMD EPYC).", "a search for a fragment's poses among spectators with the learned potential PET-MAD (112 atoms): 1,599 s on 16 vCPUs (AMD EPYC).", "rev-vdW-DF2 search for a saddle and its ends in our DFT code, with the learned potential PET-MAD choosing the steps, 3 runs (112 atoms): 548 to 966 s each on 16 vCPUs (AMD EPYC).", "r²SCAN+rVV10 single point on a slab in our DFT code, with a search for lower electronic states, 2 runs (109 to 112 atoms): 133 to 289 s each on 16 vCPUs (AMD EPYC, Intel Xeon).", "optB88-vdW single point on a slab in our DFT code, with a search for lower electronic states, 2 runs (109 to 112 atoms): 53 to 113 s each on 16 vCPUs (AMD EPYC, Intel Xeon).", "RPBE single point on a slab in our DFT code, with a search for lower electronic states, 2 runs (109 to 112 atoms): 45 to 70 s each on 16 vCPUs (AMD EPYC, Intel Xeon).", "rev-vdW-DF2 force constants of an adsorbate by finite differences in our DFT code (112 atoms): 557 s on 16 vCPUs (Intel Xeon)."]}